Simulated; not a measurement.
{"formula": "RuIn3", "space_group": "P4_2/mnm", "property": "core-level binding energy in X-ray photoemission", "of": {"line": "Ru 3d5/2"}, "method": {"name": "HSE06 without the valence electrons' spin–orbit coupling, with a core electron taken out of one atom in a supercell of 32 atoms, and the valence electrons relaxed (ΔSCF)", "program": "dft", "known_error": "In our tests without moments, this calculation in HSE06 put 15 measured lines of elements past Ti too low by 0.4 to 2.8 eV, so only differences between one element's crystals should be set against measurements."}, "notes": ["The hole leaves the supercell charged. The DFT code adds 0.11 eV for its periodic images, with the electrons' permittivity of 21.6 to 21.7 that it gives in r²SCAN.", "Counted from the valence band's top, an energy tells as much of that top as of the atom's charge, and a spectrum that is counted from the Fermi level would lie higher.", "The energies are the calculation's own, with no measured line to set their scale. In the supercell, the DFT code's search for a lower state of the electrons was off. Satellites, vibrations and surfaces are left out.", "The remaining notes are on the crystal's structure and ground state.", "In an intermetallic compound, boride, carbide or silicide of a transition metal, the gap in r²SCAN can be too wide as well as too narrow."], "values": {"binding_energy_from_the_valence_band_top_eV": 277.4, "counted_from": "the valence band's top"}, "structure": {"cell": {"a": 7.023, "c": 7.298}, "sites": [["Ru", "4f", 0.1561, 0.1561, 0], ["In", "4c", 0, 0.5, 0], ["In", "8j", 0.3449, 0.3449, 0.2636]], "relaxed_in": "r²SCAN", "starting_structure": "a calculated one from the Materials Project"}, "ground_state": {"method": "r²SCAN", "program": "dft", "energy_above_hull_meV_per_atom": 0, "magnetic_order": "none"}, "notes_on_the_results": {"notes": ["The same calculation in plain r²SCAN gives 279.48 eV. Part of that difference is the core's own, and alike in all of the element's crystals.", "The energies include +0.08 eV, by which a finer search of the k-points moves their zero in the ground state's own functional."]}, "run_times": {"this_property": ["HSE06 single point (16 atoms, 32 k-points): 20 s on 16 vCPUs (AMD EPYC).", "r²SCAN DFPT permittivity and Born charges with their ground state (16 atoms, 5×5×5 k-mesh, 5×5×5 k-mesh for the density and further k-points of its own for the field's response): 40 s on 16 vCPUs (Intel Xeon).", "pydefect, image-charge correction: 2 s on 4 vCPUs (AMD EPYC).", "HSE06 ΔSCF core-level binding energy from a ground state and a spin-polarised core-hole run (32 atoms, 16 k-points): 19 min on 16 vCPUs (AMD EPYC).", "r²SCAN single point (16 atoms, 32 k-points): 9 s on 4 vCPUs (AMD EPYC).", "r²SCAN ΔSCF core-level binding energy from a ground state and a spin-polarised core-hole run (32 atoms, 16 k-points): 41 s on 16 vCPUs (AMD EPYC).", "Together these used 5.5 vCPU-hours."]}}